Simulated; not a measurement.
{"series": "added X (1.4 per nm², or 1/8 for each (1×1) cell of the unreconstructed face), on a monolayer of MoS₂", "what_changes": "the halogen X", "about": "These values are gathered from the members' own records, and the series may have further members that aren't given here. A pair of members is compared in the methods that have both. The methods disagree on it if two put it in opposite orders, each by more than any stated margin, and it's otherwise too close to tell if one is within that margin. Signs are counted likewise. A percentage is null where the mean size is within the margin. Agreement between methods doesn't show that they're right.", "quantities": [{"quantity": "the mean energy of 1/2 X₂(g) → X(surface), in eV", "methods_and_checks": ["r²SCAN+rVV10, on the lowest structures that a search on learned potentials and DFT's relaxations found. A mean or a change counts from the starting surface. RPBE, rev-vdW-DF2 and HSE06 are single points on the r²SCAN+rVV10 structures and lattice, and of those only rev-vdW-DF2 has dispersion. The cell keeps the untreated lattice, so a modified layer can be strained. Energies have no zero-point, thermal or spin–orbit terms, and none is a barrier. These values haven't been checked against measurements."], "members": [{"member": "F", "note": "The added atoms lie on the surface, and break none of its back bonds.", "r²SCAN+rVV10": -0.94, "RPBE": -0.54, "rev-vdW-DF2": -0.88, "HSE06": -0.72}, {"member": "Cl", "note": "The added atoms lie on the surface, and break none of its back bonds. At least one group is held only by a long bond or hydrogen bond, which the counts of bonds, here and in the removals, can leave out.", "r²SCAN+rVV10": 0.46, "RPBE": 0.72, "rev-vdW-DF2": 0.4, "HSE06": 0.79}], "agreement": {"margin": 0.03, "all methods": {"on_each_member's_sign": {"agree": 2, "disagree": 0}, "on_each_pair's_order": {"agree": 1, "disagree": 0}}, "RPBE against r²SCAN+rVV10": {"on_each_member's_sign": {"agree": 2, "disagree": 0}, "on_each_pair's_order": {"agree": 1, "disagree": 0}, "mean_difference": 0.33, "mean_absolute_difference_as_percent_of_the_mean_size": 47.1, "mean_absolute_difference_in_changes_between_members_as_percent_of_their_mean_size": 10.0}, "rev-vdW-DF2 against r²SCAN+rVV10": {"on_each_member's_sign": {"agree": 2, "disagree": 0}, "on_each_pair's_order": {"agree": 1, "disagree": 0}, "mean_difference": 0.0, "mean_absolute_difference_as_percent_of_the_mean_size": 8.6, "mean_absolute_difference_in_changes_between_members_as_percent_of_their_mean_size": 8.6}, "HSE06 against r²SCAN+rVV10": {"on_each_member's_sign": {"agree": 2, "disagree": 0}, "on_each_pair's_order": {"agree": 1, "disagree": 0}, "mean_difference": 0.275, "mean_absolute_difference_as_percent_of_the_mean_size": 39.3, "mean_absolute_difference_in_changes_between_members_as_percent_of_their_mean_size": 7.9}}}, {"quantity": "the rise of the vacuum level over the slab's inside, in eV", "methods_and_checks": ["r²SCAN+rVV10, on the lowest structures that a search on learned potentials and DFT's relaxations found. A mean or a change counts from the starting surface. RPBE, rev-vdW-DF2 and HSE06 are single points on the r²SCAN+rVV10 structures and lattice, and of those only rev-vdW-DF2 has dispersion. The cell keeps the untreated lattice, so a modified layer can be strained. Energies have no zero-point, thermal or spin–orbit terms, and none is a barrier. These values haven't been checked against measurements."], "members": [{"member": "F", "r²SCAN+rVV10": 0.22, "RPBE": 0.21, "rev-vdW-DF2": 0.22, "HSE06": 0.24}, {"member": "Cl", "r²SCAN+rVV10": 0.69, "RPBE": 0.74, "rev-vdW-DF2": 0.7, "HSE06": 0.69}], "agreement": {"margin": 0.03, "all methods": {"on_each_member's_sign": {"agree": 2, "disagree": 0}, "on_each_pair's_order": {"agree": 1, "disagree": 0}}, "RPBE against r²SCAN+rVV10": {"on_each_member's_sign": {"agree": 2, "disagree": 0}, "on_each_pair's_order": {"agree": 1, "disagree": 0}, "mean_difference": 0.02, "mean_absolute_difference_as_percent_of_the_mean_size": 6.6, "mean_absolute_difference_in_changes_between_members_as_percent_of_their_mean_size": 12.8}, "rev-vdW-DF2 against r²SCAN+rVV10": {"on_each_member's_sign": {"agree": 2, "disagree": 0}, "on_each_pair's_order": {"agree": 1, "disagree": 0}, "mean_difference": 0.005, "mean_absolute_difference_as_percent_of_the_mean_size": 1.1, "mean_absolute_difference_in_changes_between_members_as_percent_of_their_mean_size": 2.1}, "HSE06 against r²SCAN+rVV10": {"on_each_member's_sign": {"agree": 2, "disagree": 0}, "on_each_pair's_order": {"agree": 1, "disagree": 0}, "mean_difference": 0.01, "mean_absolute_difference_as_percent_of_the_mean_size": 2.2, "mean_absolute_difference_in_changes_between_members_as_percent_of_their_mean_size": 4.3}}}, {"quantity": "the energy to take off SX₂(g), in eV", "methods_and_checks": ["r²SCAN+rVV10. Each value is one local removal from the lowest structure that a search found, with ligands from within 5 Å. What stays behind was only relaxed, so a value is an upper bound, and can jump by several eV between members with the atom that was within reach and how well its hole heals. All the methods share those structures, so their agreement doesn't make such a jump a trend in etching. None has been checked against a measurement. RPBE, rev-vdW-DF2 and HSE06 are single points on the r²SCAN+rVV10 structures and lattice, and of those only rev-vdW-DF2 has dispersion. The cell keeps the untreated lattice, so a modified layer can be strained. Energies have no zero-point, thermal or spin–orbit terms, and none is a barrier."], "members": [{"member": "F", "note": "Bonds cut: 3 Mo–S. It had 2 of its 2 ligands already. For this product no atom was tried with its neighbours' ligands, which could cost less.", "r²SCAN+rVV10": 1.93, "RPBE": 0.52, "rev-vdW-DF2": 1.73, "HSE06": 1.32}, {"member": "Cl", "note": "Bonds cut: 3 Mo–S. It had none of its 2 ligands, and took 2 from other atoms.", "r²SCAN+rVV10": 1.92, "RPBE": 0.62, "rev-vdW-DF2": 1.93, "HSE06": 1.17}], "agreement": {"margin": 0.03, "all methods": {"on_each_member's_sign": {"agree": 2, "disagree": 0}, "on_each_pair's_order": {"agree": 0, "disagree": 1}}, "RPBE against r²SCAN+rVV10": {"on_each_member's_sign": {"agree": 2, "disagree": 0}, "on_each_pair's_order": {"agree": 0, "disagree": 0, "too_close_to_tell": 1}, "mean_difference": -1.35, "mean_absolute_difference_as_percent_of_the_mean_size": 70.4, "mean_absolute_difference_in_changes_between_members_as_percent_of_their_mean_size": null}, "rev-vdW-DF2 against r²SCAN+rVV10": {"on_each_member's_sign": {"agree": 2, "disagree": 0}, "on_each_pair's_order": {"agree": 0, "disagree": 0, "too_close_to_tell": 1}, "mean_difference": -0.095, "mean_absolute_difference_as_percent_of_the_mean_size": 5.5, "mean_absolute_difference_in_changes_between_members_as_percent_of_their_mean_size": null}, "HSE06 against r²SCAN+rVV10": {"on_each_member's_sign": {"agree": 2, "disagree": 0}, "on_each_pair's_order": {"agree": 0, "disagree": 0, "too_close_to_tell": 1}, "mean_difference": -0.68, "mean_absolute_difference_as_percent_of_the_mean_size": 35.3, "mean_absolute_difference_in_changes_between_members_as_percent_of_their_mean_size": null}}}]}